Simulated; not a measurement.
{"film": "amorphous In–Ga–Zn oxide (In:Ga:Zn = 4:1:1)", "defect": "one H in an oxygen vacancy", "method": "Plane-wave PAW DFT in VASP 6.6.1, with the potentials In_d, Ga_d_GW, Zn, O and H, at 450 eV, in a periodic amorphous cell of about 72 metal atoms, made self-consistent at the one k-point (¼, ¼, ¼). Each run begins with a rough one in PBEsol, which in a charged cell gives a BRMIX warning, as it starts from neutral atoms. Every run is a single point at a structure that r²SCAN relaxed in our DFT code, in a cell that a learned potential had quenched. A defect's structure is a minimum from a search about one site. It needn't be the lowest there, nor its charge the stable one. The cell has one defect for about 100 O, and a uniform background cancels any charge. Its O are matched to the perfect film's by the least movement, which also names any vacant site, and a distance from the defect is from the nearest of that site and its H. r²SCAN and LAK are meta-GGAs, and HSE06 is a screened hybrid. A quadrupole coupling, as NMR sees it, is C_Q = eQV_zz/h, where V_zz is the largest principal value in size of the electric field gradient at the nucleus, with the atoms at rest and no spin. η is that tensor's asymmetry, from 0 to 1, and near 1 the sign of C_Q means little. Q is 2.85783 for ²H, −25.58 for ¹⁷O, 772 for ¹¹⁵In, 107 for ⁷¹Ga and 122 for ⁶⁷Zn, in mb (Pyykkö, Mol. Phys. 116, 1328, 2018), the last good to 8%. The cores are frozen, so their polarisation is left out. The atoms described are any H, any hydroxyl's O, the nearest metal to any H on metal and, where electrons are trapped, the nearby metal or pair of metals whose spheres gain most s electrons in r²SCAN. Beside an H, those must also match the metals that hold the electrons in our DFT code. If that leaves no O or no metal, the most changed one is added, which is that within 4 Å whose 1s level the defect moves most, up or down. In, Ga and Zn count as bonded to O within 2.65, 2.35 and 2.5 Å, and to H within 2.45, 2.2 and 2.25, and H to O within 1.3.", "film's_making": "The film is modelled by 7 cubic, periodic and stoichiometric cells of 174 atoms, with no surface and no hydrogen of their own. A learned potential cooled each from a melt, at 10 K/ps from 1,900 to 700 K, at no pressure. 1 more of this film's cells was dropped for beginning to crystallise. r²SCAN relaxed the cells to zero pressure, though a cube keeps a shear stress of about 1 GPa, and aged them: it put a vacancy (neutral, and +2) or a proton at each O, or a hydride beside each metal atom, relaxed, undid that and relaxed again, and kept any form that was over 0.04 eV lower with no O–O or metal–metal bond. A wider search can still find lower ones. A sputtered or ALD film isn't made so, and its structure may differ.", "known_errors": "Against PySCF's r²SCAN with all electrons in 11 small molecules, the gradients at In, Ga and Zn were on average 10 to 12% too small with the usual potentials, and 2 to 4% with semicore ones, which free the next s and p shells. With either they were about 4% too small at O, and 3% too large at H. In four cells of amorphous InGaZnO₄, semicore potentials raised In's by 10%, Ga's by 9% and Zn's by 4%. No value here is corrected for that. In five defects' cells with the usual potentials, a cutoff of 600 eV or four k-points moved an element's in r²SCAN by under 1% on average. No larger cell was tried, and no second code has repeated a film.", "lab_check": "Against seven measured couplings of Zn, Ga and O in crystalline oxides and hydroxides, r²SCAN's median miss was 20%, which misses our bar of 15%, LAK's 20% and HSE06's 18%. r²SCAN's were 20 to 26% too small at three Ga, 43% at the one Zn, and up to 17% too large at three O. With semicore potentials, which we tried afterwards, its median miss was 18%. We found none at In or H, or in a film.", "series": "Quadrupole couplings: single H atoms in oxygen vacancies in amorphous In–Ga–Zn oxide (In:Ga:Zn = 4:1:1)", "cell": {"name": "cell 3, site 84", "atoms_with_no_defect": "In48 Ga12 Zn12 O102", "side_Å": 13.18, "film's_density_g/cm³": 6.37}, "charge": "+1", "hydrogen_is": "H on metal", "metals_about_the_vacant_site_in_the_perfect_film": "In3Ga", "atoms_within_4_Å_of_the_defect_or_described_below,_by_their_numbers_in_this_cell,_xyz_in_Å": "the vacant site: 0.12 -0.14 -0.06; H 173: 0.00 0.00 0.00; In 10: -1.25 0.61 1.31; Ga 58: -1.35 -1.01 -1.42; In 16: 0.28 1.82 -1.25; O 105: 0.13 -2.14 -1.60; O 93: 2.07 -1.69 0.75; O 146: -0.94 0.45 -2.41; O 74: -2.60 -0.43 -0.13; In 22: 2.51 0.29 1.01; O 110: 0.83 1.10 2.30; O 152: -1.23 2.47 0.05; O 103: 2.25 1.66 -0.51; Zn 66: 2.00 -2.09 -1.35; O 80: -0.73 -1.12 2.70; In 46: 0.49 -2.55 1.77; O 95: -0.28 -3.88 0.43; Ga 57: -0.85 -3.74 -1.35; O 139: -2.35 -2.61 -1.91", "nuclei": [{"nucleus": "²H of atom 173", "is": "an H on metal", "neighbours_(and_how_many_O_each_metal_has)": "In at 1.91 Å (5 O), In at 2.23 Å (4 O); nearest O at 2.62 and 2.64 Å", "C_Q_MHz": {"r²SCAN": 0.022, "LAK": 0.023, "HSE06": 0.023}, "η": {"r²SCAN": 0.15, "LAK": 0.15, "HSE06": 0.18}}, {"nucleus": "¹⁷O of atom 146", "is": "the most changed O within 4 Å", "neighbours_(and_how_many_O_each_metal_has)": "Ga at 1.81 Å (4 O), In at 2.13 Å (6 O), In at 2.18 Å (4 O)", "from_the_defect_Å": 2.62, "in_the_perfect_film": "Ga at 1.83 Å (5 O), In at 2.09 Å (6 O), In at 2.18 Å (5 O)", "moved_from_there_Å": 0.1, "in_the_perfect_film_in_r²SCAN": {"C_Q_MHz": 4.63, "η": 0.17}, "C_Q_MHz": {"r²SCAN": 5.41, "LAK": 5.01, "HSE06": 5.65}, "η": {"r²SCAN": 0.3, "LAK": 0.34, "HSE06": 0.27}}, {"nucleus": "¹¹⁵In of atom 10", "is": "the nearest metal to an H on metal", "neighbours": "O at 2.13, 2.22, 2.25, 2.27 and 2.36 Å; H at 1.91 Å; nearest metal Ga at 3.17 Å", "from_the_defect_Å": 1.91, "in_the_perfect_film": "O at 2.11, 2.14, 2.23, 2.25, 2.30 and 2.34 Å; nearest metal Ga at 3.10 Å", "moved_from_there_Å": 0.03, "in_the_perfect_film_in_r²SCAN": {"C_Q_MHz": -206, "η": 0.41}, "C_Q_MHz": {"r²SCAN": -188, "LAK": -190, "HSE06": -198}, "η": {"r²SCAN": 0.52, "LAK": 0.5, "HSE06": 0.52}}], "other_atoms_within_4_Å": {"columns": "the atom (and its neighbours), its distance from the defect in Å, C_Q in MHz in the perfect film in r²SCAN, the same here in r²SCAN, LAK and HSE06, and η here in r²SCAN", "rows": ["Ga 58 (4 O, was 5 O) 2.18 13.0 33.4 33.6 34.3 0.06", "In 16 (4 O and 1 H, was 5 O) 2.23 209 291 287 304 0.70", "O 105 (Ga2Zn) 2.53 3.48 4.79 4.49 4.97 0.47", "O 93 (In3Zn) 2.62 2.96 3.11 2.88 3.28 0.33", "O 74 (InGaZn2) 2.64 -1.97 2.52 2.34 2.68 0.73", "In 22 (5 O, was 6 O) 2.65 -255 -234 -232 -247 0.26", "O 110 (In3Zn) 2.68 -2.01 2.27 2.22 2.34 0.86", "O 152 (In4) 2.75 2.91 3.15 2.95 3.33 0.07", "O 103 (In3) 2.82 2.73 -3.24 -3.07 3.40 0.98", "Zn 66 (4 O) 3.00 22.9 25.4 25.9 25.8 0.84", "O 80 (In4) 3.01 -2.95 3.03 2.83 3.18 0.87", "In 46 (4 O) 3.06 64 91 88 97 0.49", "O 95 (InGa2) 3.80 4.68 4.43 4.01 4.71 0.48", "Ga 57 (5 O) 3.95 -6.3 10.1 10.1 10.4 0.50", "O 139 (In2Ga2) 3.96 3.83 4.02 3.79 4.20 0.44"]}, "run_times": ["r²SCAN ground state, with core levels and field gradients, in VASP, 2 runs (174 atoms): 561 to 848 s each on 16 vCPUs (AMD EPYC).", "LAK ground state, with core levels and field gradients, in VASP (174 atoms): 632 s on 16 vCPUs (AMD EPYC).", "HSE06 ground state, with core levels and field gradients, in VASP (174 atoms): 3,009 s on 16 vCPUs (AMD EPYC)."]}